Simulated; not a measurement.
{"formula": "CaF2", "space_group": "Fm-3m", "property": "core-level shift in X-ray photoemission", "of": {"line": "Ca 2p", "reference": "calcium, in space group 225"}, "method": {"name": "r²SCAN without spin–orbit coupling, with a core electron taken out of one atom in a supercell of 48 atoms, and the valence electrons relaxed (ΔSCF). Our own script subtracts the reference crystal's result", "program": "VASP 6.6.1, with our DFT code and pydefect 0.10.1 for a charged supercell's images", "known_error": "Our only tests on halides were five lines of Cl, Br and I, whose shifts lay from 0.3 eV below rough measured ones to 1.7 above them, and in oxides with a gap most shifts were about 1 eV too high."}, "notes": ["The hole leaves the supercell charged. The screening part includes a correction of +1.10 eV for its periodic images, with the electrons' permittivity of 2.2 that our DFT code gives in r²SCAN.", "Counted from the valence band's top, as the known error's measurements of such crystals are too, a shift tells as much of that top as of the atom's charge. Counted from the Fermi level, as most spectra are, the line would lie higher by up to that top's real distance from the conduction band. The top is r²SCAN's, whose error differs between kinds of state, so a small shift between two crystals with unlike tops may be the functional's.", "A positive shift is a higher binding energy than the reference's. The initial-state part is from the level's depth in the ground state, and the screening part is positive where the hole is screened less well than in the reference. Satellites, vibrations and surfaces are left out.", "The level's depth is from the crystal's own cell, and the screening part from two runs of the supercell with the same settings, with the hole and without. There the hole's atom is a species of its own, and the others may have softer PAW files.", "The reference was calculated at its measured structure.", "The remaining notes are on the crystal's structure and ground state.", "The gap of a halide in r²SCAN is typically 25 to 35% too narrow, by our tests."], "caution": "The crystal's structure or ground state is in some doubt; see the notes after the results.", "structure": {"cell": {"a": 5.44}, "sites": [["Ca", "4a", 0, 0, 0], ["F", "8c", 0.25, 0.25, 0.25]], "relaxed_in": "r²SCAN", "starting_structure": "a measured one from the Crystallography Open Database"}, "values": {"binding_energy_from_the_valence_band_top_eV": 343.31, "binding_energy_shift_eV": -2.89, "initial_state_part_eV": -6.75, "screening_part_eV": 3.87, "counted_from": "the valence band's top", "reference_counted_from": "the Fermi level"}, "ground_state": {"method": "r²SCAN", "program": "our DFT code", "energy_above_hull_meV_per_atom": 0, "magnetic_order": "none"}, "notes_on_the_results": {"notes": ["The remaining notes are on the crystal's structure and ground state.", "Only estimates put some other structures of this formula higher, so one may still be lower. They rest partly on a stored DFT result in our DFT code's r²SCAN+rVV10, shifted by a fit to the scale of our DFT code's r²SCAN, and partly on a structure that a learned potential relaxed, and DFT didn't."]}, "run_times": {"this_property": ["Our DFT code, r²SCAN DFPT permittivity and Born charges with their ground state (3 atoms, 6×6×6 k-mesh, 6×6×6 k-mesh for the density and further k-points of its own for the field's response): 5 s on 4 vCPUs (AMD EPYC).", "pydefect, image-charge correction: 1 s on 4 vCPUs (AMD EPYC).", "Its runs, timed or not, include those on its reference."]}}